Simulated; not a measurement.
{"formula": "Nb9WO25", "space_group": "C2", "property": "electric field gradients and quadrupole couplings", "method": {"name": "r²SCAN+U (U = 3 eV on W)", "program": "dft", "known_error": "In our tests on 74 crystals, none a known magnet or with a U, 83 quadrupole couplings lay typically 10% from the measured ones, but small ones can be far off, and in four salts with nearly degenerate d orbitals Fe's Mössbauer splittings were mostly 1.6 to 3 times too large."}, "notes": ["The gradients are for atoms at rest. Vzz is the tensor's principal value of largest size. A coupling is the size of eQVzz/h, for the isotope's tabulated quadrupole moment Q (Stone, IAEA, INDC(NDS)-0833, 2021). A site's number counts its element's sites in the structure's order.", "Spin–orbit coupling is left out, which can move the gradients at and beside W. In our tests it moved some heavy elements' by next to nothing, and Bi's in Bi₂Se₃ by over half.", "We haven't compared a gradient at W with measurement, so the known error doesn't cover it.", "The gradients are those of the magnetic state, whose order, uneven filling of the orbitals or slight distortion can give a site a gradient or an asymmetry that the structure's symmetry forbids. Where it makes a site's atoms differ, the largest is given. An NQR line leaves out the hyperfine field of that order, which would split it.", "The remaining notes are on the crystal's structure and ground state.", "r²SCAN+U can choose the wrong magnetic order, or give one to a crystal that really has none."], "caution": "Some of these results are doubtful; see the notes after them.", "structure": {"cell": {"a": 22.495, "b": 3.821, "c": 15.907, "beta": 135}, "sites": [["Nb", "2a", 0, 0, 0], ["Nb", "4c", 0.0968, 0.9741, 0.3178], ["Nb", "4c", 0.1243, 0.9631, 0.8076], ["Nb", "4c", 0.1833, 0.4779, 0.559], ["Nb", "4c", 0.2209, 0.9673, 0.1242], ["W", "2b", 0, 0.2204, 0.5], ["O", "2a", 0, 0.4793, 0], ["O", "4c", 0.0157, 0.97, 0.7371], ["O", "4c", 0.0498, 0.9763, 0.1672], ["O", "4c", 0.0573, 0.4738, 0.4832], ["O", "4c", 0.0741, 0.9672, 0.6314], ["O", "4c", 0.1111, 0.4737, 0.3633], ["O", "4c", 0.1173, 0.9721, 0.0675], ["O", "4c", 0.1486, 0.4666, 0.8076], ["O", "4c", 0.159, 0.9744, 0.5104], ["O", "4c", 0.1769, 0.9675, 0.9639], ["O", "4c", 0.213, 0.973, 0.3899], ["O", "4c", 0.2214, 0.4705, 0.7057], ["O", "4c", 0.2479, 0.9675, 0.859]], "relaxed_in": "r²SCAN+U (U = 3 eV on W)", "starting_structure": "a guess, made by putting other elements into another crystal's structure, and relaxing or resizing it with learned potentials"}, "values": {"sites": {"Nb1": {"Vzz_1e21_V_per_m2": -13.5, "asymmetry": 0.0, "Vzz_axis": "along b (towards a neighbouring O)", "isotope": "93Nb", "quadrupole_coupling_size_MHz": 104, "highest_NQR_line_MHz": 17.4}, "Nb2": {"Vzz_1e21_V_per_m2": -4.06, "asymmetry": 0.05, "Vzz_axis": "towards a neighbouring O", "isotope": "93Nb", "quadrupole_coupling_size_MHz": 31.4, "highest_NQR_line_MHz": 5.24}, "Nb3": {"Vzz_1e21_V_per_m2": -3.08, "asymmetry": 0.86, "Vzz_axis": "towards a neighbouring O", "isotope": "93Nb", "quadrupole_coupling_size_MHz": 23.8, "highest_NQR_line_MHz": 3.72}, "Nb4": {"Vzz_1e21_V_per_m2": -3.08, "asymmetry": 0.88, "Vzz_axis": "towards a neighbouring O", "isotope": "93Nb", "quadrupole_coupling_size_MHz": 23.8, "highest_NQR_line_MHz": 3.71}, "Nb5": {"Vzz_1e21_V_per_m2": -4.07, "asymmetry": 0.25, "Vzz_axis": "towards a neighbouring O", "isotope": "93Nb", "quadrupole_coupling_size_MHz": 31.5, "highest_NQR_line_MHz": 5.22}, "W": {"Vzz_1e21_V_per_m2": 19.5, "asymmetry": 0.0}, "O1": {"Vzz_1e21_V_per_m2": -2.03, "asymmetry": 0.01, "isotope": "17O", "quadrupole_coupling_size_MHz": 1.26, "highest_NQR_line_MHz": 0.377}, "O2": {"Vzz_1e21_V_per_m2": -2.25, "asymmetry": 0.12, "isotope": "17O", "quadrupole_coupling_size_MHz": 1.39, "highest_NQR_line_MHz": 0.417}, "O3": {"Vzz_1e21_V_per_m2": -0.79, "asymmetry": 0.85, "isotope": "17O", "quadrupole_coupling_size_MHz": 0.489, "highest_NQR_line_MHz": 0.132}, "O4": {"Vzz_1e21_V_per_m2": 3.45, "asymmetry": 0.17, "isotope": "17O", "quadrupole_coupling_size_MHz": 2.13, "highest_NQR_line_MHz": 0.637}, "O5": {"Vzz_1e21_V_per_m2": 3.45, "asymmetry": 0.17, "isotope": "17O", "quadrupole_coupling_size_MHz": 2.14, "highest_NQR_line_MHz": 0.637}, "O6": {"Vzz_1e21_V_per_m2": 3.26, "asymmetry": 0.6, "isotope": "17O", "quadrupole_coupling_size_MHz": 2.01, "highest_NQR_line_MHz": 0.569}, "O7": {"Vzz_1e21_V_per_m2": -0.8, "asymmetry": 0.88, "isotope": "17O", "quadrupole_coupling_size_MHz": 0.493, "highest_NQR_line_MHz": 0.133}, "O8": {"Vzz_1e21_V_per_m2": 3.73, "asymmetry": 0.77, "isotope": "17O", "quadrupole_coupling_size_MHz": 2.31, "highest_NQR_line_MHz": 0.634}, "O9": {"Vzz_1e21_V_per_m2": 3.73, "asymmetry": 0.77, "isotope": "17O", "quadrupole_coupling_size_MHz": 2.31, "highest_NQR_line_MHz": 0.634}, "O10": {"Vzz_1e21_V_per_m2": -1.28, "asymmetry": 0.88, "isotope": "17O", "quadrupole_coupling_size_MHz": 0.79, "highest_NQR_line_MHz": 0.213}, "O11": {"Vzz_1e21_V_per_m2": -1.27, "asymmetry": 0.89, "isotope": "17O", "quadrupole_coupling_size_MHz": 0.787, "highest_NQR_line_MHz": 0.212}, "O12": {"Vzz_1e21_V_per_m2": -2.25, "asymmetry": 0.12, "isotope": "17O", "quadrupole_coupling_size_MHz": 1.39, "highest_NQR_line_MHz": 0.417}, "O13": {"Vzz_1e21_V_per_m2": 3.26, "asymmetry": 0.6, "isotope": "17O", "quadrupole_coupling_size_MHz": 2.02, "highest_NQR_line_MHz": 0.57}}}, "ground_state": {"method": "r²SCAN+U", "program": "dft", "energy_above_hull_meV_per_atom": 0, "magnetic_order": "ferromagnetic"}, "notes_on_the_results": {"notes": ["By Löwdin's projections, Nb1's d orbitals hold 3.01 electrons, and dxy + dx²−y² − (dxz + dyz)/2 − dz² is +0.07, with z along the axis of Vzz; Nb2's d orbitals hold 3.01 electrons, and dxy + dx²−y² − (dxz + dyz)/2 − dz² is −0.01, with z along the axis of Vzz; Nb5's d orbitals hold 3.01 electrons, and dxy + dx²−y² − (dxz + dyz)/2 − dz² is −0.01, with z along the axis of Vzz. These counts move charge from anions to cations, so they compare only between sites with like neighbours, and to about 0.03 electron. A positive imbalance makes Vzz more positive, but uneven p orbitals, which aren't counted, often outweigh it.", "At W, O1, O2, O3, O4, O5, O6, O7, O8, O9, O10, O11, O12 and O13, a coarser mesh of k-points may change the gradient by up to a quarter, or by 0.04 × 10²¹ V/m² where it is small.", "Where the asymmetry is near 1, Vzz's sign and axis say little.", "The remaining notes are on the crystal's structure and ground state.", "The lowest calculated mixture of competing phases rests on the fitted energy of W, with which that metal's compounds are usually off by 0.1 eV for each of its atoms, and seldom by over 0.3. Alloys and other metal-rich compounds of W are left out in r²SCAN+U, and one of them might lower the mixture.", "The ground state's Fermi level lies about 0.2 eV above a gap of about 2.7 eV, with 1 electron between them for every 35 atoms. A functional without exact exchange, or a high symmetry, can spread out a carrier that the real crystal traps.", "The crystal comes out as a metal with its U, which suits insulators: a U favours moments, and an order of charges or orbitals that would open a gap can be missed."]}, "run_times": {"this_property": ["r²SCAN+U single point with electric field gradients, 2 runs (35 atoms, spin-polarised): 2.5 min (135 k-points) and 4.5 min (300 k-points) on 16 vCPUs (AMD EPYC).", "r²SCAN+U single point (35 atoms, 240 k-points, spin-polarised): 4.3 min on 16 vCPUs (AMD EPYC).", "Together these used 3.0 vCPU-hours."]}}